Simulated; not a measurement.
{"formula": "Sr3Pb3Cu3O8Cl", "space_group": "Pm", "property": "altermagnetism and spin splitting", "method": {"name": "r²SCAN+U+rVV10 (U = 3 eV on Cu)", "program": "dft", "known_error": "Its classing of a given order agreed with a second analysis for all 137 antiferromagnets in our tests, so it is as sure as the calculated order and structure."}, "notes": ["These values belong to the calculated collinear order, which may well not be the real one, and another order would have others.", "The values leave out spin–orbit coupling.", "The remaining notes are on the crystal's structure and ground state.", "r²SCAN+U+rVV10 can choose the wrong magnetic order, or give one to a crystal that really has none."], "caution": "The crystal's structure or ground state is in some doubt; see the notes after the results.", "values": {"is_altermagnet": false, "largest_spin_moment_within_a_sphere_μB": 0.58}, "structure": {"cell": {"a": 3.856, "b": 3.823, "c": 19.504, "beta": 91.03}, "sites": [["Sr", "1a", 0, 0, 0], ["Sr", "1a", 0.0357, 0, 0.3768], ["Sr", "1a", 0.0525, 0, 0.5515], ["Pb", "1a", 0.0174, 0, 0.1789], ["Pb", "1b", 0.5193, 0.5, 0.8668], ["Pb", "1b", 0.5355, 0.5, 0.6886], ["Cu", "1a", 0.0268, 0, 0.7792], ["Cu", "1b", 0.5094, 0.5, 0.0929], ["Cu", "1b", 0.5437, 0.5, 0.4633], ["O", "1a", 0.1411, 0, 0.6871], ["O", "1a", 0.511, 0, 0.1072], ["O", "1a", 0.5426, 0, 0.454], ["O", "1a", 0.9149, 0, 0.8725], ["O", "1b", 0.0106, 0.5, 0.1061], ["O", "1b", 0.043, 0.5, 0.455], ["O", "1b", 0.4958, 0.5, 0.9791], ["O", "1b", 0.5569, 0.5, 0.5806], ["Cl", "1b", 0.5279, 0.5, 0.2918]], "relaxed_in": "r²SCAN+U+rVV10 (U = 3 eV on Cu)", "starting_structure": "a calculated one from the Materials Project"}, "ground_state": {"method": "r²SCAN+U+rVV10", "program": "dft", "energy_above_hull_meV_per_atom": 22, "magnetic_order": "antiferromagnetic"}, "notes_on_the_results": {"notes": ["In the calculated order, spins are opposed in all of the Cu2–Cu2 pairs at 3.82 Å and in all of the Cu3–Cu3 pairs at 3.82 Å. An element's sites are numbered as they come in the structure. The real crystal's pattern can be another.", "It isn't an altermagnet, since a translation takes one spin's atoms to the other's, which makes the two spins' bands the same at every k-point. None of the orders that were searched is one.", "The remaining notes are on the crystal's structure and ground state.", "The crystal comes out as a metal with its U, which suits insulators: a U favours moments, and an order of charges or orbitals that would open a gap can be missed."]}}